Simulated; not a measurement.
{"formula": "Sc2Si2O7", "space_group": "C2/m", "property": "orbital make-up of the electronic states", "method": {"name": "r²SCAN, with Löwdin's projections of the states", "program": "our DFT code", "known_error": "In our tests on 61 crystals, our DFT code and VASP agreed within 0.05 eV on a centre and 1 point on a share nine times in ten, but another choice of orbitals often changes a share by 10 to 60% of itself, and typically moves a centre by 0.1 eV, or by 0.3 for an early metal's d and 0.7 for a metal's p."}, "notes": ["Our DFT code projects the states on free atoms' orbitals, made orthogonal by Löwdin's method, and our own script averages over energy, so counts and shares are approximate.", "A shell's centre is the mean energy of the middle 80% of its filled states, over all its element's atoms, and its marks are the means around their 10% and 90% points. Its count includes its share of the bonds, so a formally empty shell has one too.", "What a shell has below the lowest energy that is counted, as in the 2s bands of N, O and F, is left out, so its count can be short.", "Energies are from the valence-band top, and states are counted down to −12 eV. A shell may have gaps between its marks, so its centre is a mean and needn't be a level. Weight in a distant band can pull a mark far out, and the centre too.", "The shares of the highest filled and the lowest empty state are means over any states that are degenerate with them. Those within 0.3 eV can differ, since a flatter band nearby can outweigh that state.", "The rest of the states lies in shells that aren't named, such as most elements' outer s, or in no orbital, as between the atoms. Most metals' empty p shells aren't projected on, so their neighbours' counts and shares take in part of that weight.", "The d shell of Sc is wide enough to take in part of the neighbours' states, so its weight in the filled states can be too high.", "The remaining notes are on the crystal's structure and ground state.", "The gap in r²SCAN is typically 20 to 30% too narrow, by our tests."], "structure": {"cell": {"a": 6.514, "b": 8.499, "c": 4.688, "beta": 102.8}, "sites": [["Sc", "4g", 0, 0.3097, 0], ["Si", "4i", 0.224, 0, 0.408], ["O", "2c", 0, 0, 0.5], ["O", "4i", 0.3939, 0, 0.7205], ["O", "8j", 0.236, 0.1576, 0.2132]], "relaxed_in": "r²SCAN", "starting_structure": "a measured one from the Crystallography Open Database"}, "values": {"filled_shells": {"Sc 3d": {"electrons_per_atom": 1.1, "centre_eV": -2.73, "lower_mark_eV": -4.9, "upper_mark_eV": -0.8}, "Si 3p": {"electrons_per_atom": 0.9, "centre_eV": -4.09, "lower_mark_eV": -6.0, "upper_mark_eV": -2.3}, "O 2p": {"electrons_per_atom": 5.1, "centre_eV": -2.36, "lower_mark_eV": -5.2, "upper_mark_eV": -0.5}}, "shares_within_0.3_eV_of_the_valence_band_top_percent": {"O 2p": 96, "Sc 3d": 2, "the rest": 1}, "shares_within_0.3_eV_of_the_conduction_band_bottom_percent": {"Sc 3d": 92, "O 2p": 4, "the rest": 3}, "shares_of_the_highest_filled_state_percent": {"O 2p": 97, "Sc 3d": 1, "the rest": 1}, "shares_of_the_lowest_empty_state_percent": {"Sc 3d": 94, "O 2p": 3, "the rest": 3}}, "ground_state": {"method": "r²SCAN", "program": "our DFT code", "energy_above_hull_meV_per_atom": 0, "magnetic_order": "none"}, "run_times": {"this_property": ["Our DFT code, r²SCAN single point with density of states (11 atoms, 150 k-points, 1,452-point k-mesh for the density of states): 14 s on 16 vCPUs (AMD EPYC)."]}}